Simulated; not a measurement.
{"formula": "FeGa3", "space_group": "P4_2/mnm", "property": "sound speeds, the Debye temperature, and rough estimates of the thermal conductivity", "method": {"name": "Christoffel's equation for sound, starting from the crystal as relaxed in r²SCAN+rVV10", "program": "dft", "run_in": "r²SCAN+rVV10", "by_quantity": ["Debye temperature, longitudinal speed of sound, transverse speed of sound: r²SCAN+rVV10, from the elastic constants"], "in_general": "The elastic constants, from strained cells in the ground state's own method, give the speeds and the Debye temperature. Cahill's model gives the conductivity of a glass, and Slack's formula a rough one for the crystal, with no scattering calculated and the anharmonicity guessed from Poisson's ratio. In our test on 51 measured crystals, with r²SCAN's elastic constants, Slack's was typically off by a factor of 2.6, either way. The ground state's own program gives the stresses. Our own scripts fit the elastic constants to them, and apply the published formulas."}, "values": {"longitudinal_sound_speed_of_a_polycrystal_in_km/s": 5.6, "shear_sound_speed_of_a_polycrystal_in_km/s": 3.28, "Debye_mean_of_the_sound_speeds_in_km/s": 3.62, "highest_sound_speed_in_any_direction_in_km/s": 5.88, "lowest_sound_speed_in_any_direction_in_km/s": 2.72, "acoustic_impedance_of_a_polycrystal_in_MRayl": 40.1, "Debye_temperature_from_the_elastic_constants_in_K": 433, "least_lattice_thermal_conductivity_at_300_K_by_Cahill's_model_in_W/(m_K)": 0.97, "lattice_thermal_conductivity_at_300_K_by_Slack's_formula_in_W/(m_K)": 10.8}, "structure": {"cell": {"a": 6.168, "c": 6.465}, "sites": [["Fe", "4f", 0.1567, 0.1567, 0], ["Ga", "4c", 0, 0.5, 0], ["Ga", "8j", 0.3447, 0.3447, 0.2633]], "relaxed_in": "r²SCAN+rVV10", "starting_structure": "a measured one from the Crystallography Open Database"}, "notes_on_the_results": {"notes": ["Sound, from the elastic constants by the DFT code's r²SCAN+rVV10: in a polycrystal 5.60 km/s lengthwise and 3.28 in shear, from a bulk modulus of 122 GPa, a shear modulus of 77.0 GPa and a density of 7.16 g/cm³. Its acoustic impedance is 40.1 MRayl.", "The three waves' speeds in km/s are 5.61, 3.59 and 3.56 along a; 4.79, 3.59 and 3.59 along c. Over all directions they range from 2.72 to 5.88.", "Debye temperature: 433 K, from a mean speed of 3.62 km/s, which is over the single crystal's directions and weights the slowest waves most.", "Cahill's model gives 0.97 W/(m K) at 300 K for the conductivity that its lattice would have as a glass, which is roughly the least that it could have.", "Slack's formula gives 11 W/(m K) at 300 K, for 16 atoms in the primitive cell and a Grüneisen parameter of 1.45, which is only guessed from Poisson's ratio, 0.24. No scattering of phonons was calculated."]}, "run_times": {"this_calculation": ["r²SCAN+rVV10 relaxation in a fixed cell for the elastic constants, 4 runs (16 atoms, 200 k-points, 4 steps): 37 to 90 s each on 16 vCPUs (AMD EPYC), summing to 3.6 min."]}}